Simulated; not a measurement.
{"formula": "CsKNa2Li12Si4O16", "space_group": "I4/m", "property": "lattice thermal conductivity", "of": {"temperature_K": 300}, "method": {"name": "the phonons' Boltzmann equation with three-phonon, four-phonon and isotope scattering, and wave-like tunnelling between branches, on forces from r²SCAN", "program": "The DFT code, phono3py 4.13 and FourPhonon 1.3, with our own scripts for the force constants", "known_error": "In our tests near 300 K, some in PBEsol, crystals that were too anharmonic for this method or had imaginary modes came out at 0.3 to 4 times the measured value."}, "notes": ["The crystal is taken as perfectly ordered, and any mixing of its elements on one kind of site, as in a solid solution, would usually lower the conductivity, and greatly if their masses differ widely.", "An element's sites are numbered in the order in which the structure lists them.", "Wavevectors q are in the reciprocal axes of the conventional cell.", "The remaining notes are on the crystal's structure and ground state.", "The gap in r²SCAN is typically 20 to 30% too narrow, by our tests."], "caution": "Some of these results are doubtful; see the notes after them.", "values": {"conductivity_W_per_m_K": null}, "structure": {"cell": {"a": 10.995, "c": 6.363}, "sites": [["Cs", "2a", 0, 0, 0], ["K", "2b", 0, 0, 0.5], ["Na", "4d", 0, 0.5, 0.25], ["Li", "8h", 0.0747, 0.289, 0], ["Li", "16i", 0.1135, 0.7572, 0.2585], ["Si", "8h", 0.2142, 0.5789, 0], ["O", "8h", 0.0979, 0.6716, 0], ["O", "8h", 0.1626, 0.4383, 0], ["O", "16i", 0.0956, 0.2058, 0.2846]], "relaxed_in": "r²SCAN", "starting_structure": "a calculated one from the Materials Project"}, "ground_state": {"method": "r²SCAN", "program": "dft", "energy_above_hull_meV_per_atom": 0, "magnetic_order": "none"}, "notes_on_the_results": {"notes": ["The conductivity isn't settled, since at 300 K the calculated widths of its phonons are on average 24.0% of their frequencies, counting none as over 100%, and we trust this perturbation theory only up to 8%. The fitted force constants give no imaginary phonon.", "The solution itself came to 1.00 W/(m K), as a mean over directions. That and the figures below may be far off, and count as no values. In our tests, crystals that were too anharmonic mostly came out at 0.4 to 0.9 times their measured conductivities, but CuI at 4 times. The force constants were fitted to the forces in 40 randomly displaced supercells, with Born charges found by perturbation theory with r²SCAN.", "By direction, the solution came to 0.97 W/(m K) in the plane of a and b, and 1.05 along c.", "The heat capacity is 2.74 MJ/(m³ K). In displacements as large as classical thermal motion's, the cubic forces are 16% of the harmonic ones. The strongest bonds set that figure, which says little of a loosely held atom. Over all the modes, most of which carry little heat, the phonons' widths are on average 24.0% of their frequencies. Four-phonon collisions make 35% of the scattering of those that carry the heat.", "Half of the heat is carried by phonons below 119 cm⁻¹, and nine tenths below 525, in a spectrum that reaches 1005 and whose widest gap runs from 633 to 832. Half is carried by free paths of over 0.46 nm, in modes that hold 2.3% of the heat capacity. Half is carried by phonons that are faster than 1.8 km/s, and half by those that live longer than 0.33 ps. These medians follow whichever modes still carry the heat, so more scattering can raise them.", "By frequency, in steps of 100 cm⁻¹ from zero, the shares of the heat are 47, 11, 10, 8, 11 and 8%, with 5% above 600. By branch, counted from the lowest at each wavevector, the first 6 carry 11, 30, 3, 0, 1 and 1%, and the other 102 together 54%.", "These are the 8 modes with the largest shares of the heat on this mesh of 126 wavevectors, each with its number of equivalent wavevectors, its frequency, speed and lifetime, and their joint share: branch 2 at q = (1/3, 0, 0), ×4, 39 cm⁻¹, 3.5 km/s, 3.4 ps, 14.7%; branch 2 at q = (0, 0, 1/7), ×2, 30 cm⁻¹, 3.8 km/s, 5.2 ps, 8.8%; branch 1 at q = (0, 0, 1/7), ×2, 30 cm⁻¹, 3.8 km/s, 5.2 ps, 8.8%; branch 2 at q = (1/3, 1/3, 0), ×4, 52 cm⁻¹, 2.9 km/s, 1.5 ps, 3.5%; branch 2 at q = (1/3, 0, 1/7), ×8, 47 cm⁻¹, 2.9 km/s, 0.29 ps, 1.3%; branch 1 at q = (1/3, 0, 0), ×4, 38 cm⁻¹, 3.4 km/s, 0.31 ps, 1.3%; branch 3 at q = (1/3, 0, 0), ×4, 59 cm⁻¹, 2.9 km/s, 0.41 ps, 1.2%; branch 3 at q = (1/3, 1/3, 1/7), ×8, 60 cm⁻¹, 2.7 km/s, 0.24 ps, 0.9%. The modes nearest Γ also stand for the longer waves that the mesh misses, so their shares, and those of the lowest frequencies, depend on the mesh. The four-phonon rates are sampled at random, so the lifetime and share of a mode that is scattered mostly that way can be far off.", "It would be 32% higher without four-phonon scattering, 1% higher with one isotope of each element, and 1% higher by relaxation times. Tunnelling between modes gives 80% of it, or 0.80 W/(m K), which is left out of the shares of the heat above. Our own correction for the longest sound waves, which phono3py's mesh samples poorly, gives 3% of the conductivity. In grains of 100 nm, whose walls scatter every phonon, it is 0.98 W/(m K), or 98% as much. That includes 0.80 W/(m K) of tunnelling, which was calculated again with the walls' scattering added to the modes' widths. Of the heat in those grains, tunnelling aside, half is carried below 150 cm⁻¹ and nine tenths below 529, and the lowest three branches carry 40%. With tunnelling, the conductivity within such a grain is 0.96 W/(m K) along a, 0.96 along b and 1.03 along c. Tunnelling isn't calculated again for the mean values without four-phonon scattering and with one isotope of each element, but is held at 0.80 W/(m K).", "By the fitted force constants, the lowest optical mode at Γ is 59 cm⁻¹, moving the atoms mostly perpendicular to c, with 55% of its kinetic energy on Li (54% on Li2) and 44% on O (37% on O3); and the lowest mode of the waves that double the cell, at q = (1/2, 1/2, 0), is 31 cm⁻¹, moving the atoms mostly perpendicular to c, with 43% of its kinetic energy on Cs, 35% on O (22% on O3) and 16% on Li (16% on Li2). Under 40 cm⁻¹ the fit can be off by tens of cm⁻¹, and can hide a weak instability. A mode can be low because its atoms are heavy, so these shares needn't show which atom is held most loosely.", "At 300 K its phonons are strongly damped. Heat then also shifts their frequencies, which is left out, and can change the value by a third or more.", "A separate calculation of its harmonic spectrum, by frozen waves, found no imaginary mode at its own wavevectors."]}, "run_times": {"this_property": ["Drawing of randomly displaced supercells: 4 s on 4 vCPUs (AMD EPYC).", "r²SCAN single point, 44 runs: from 9 s (108 atoms, 4 k-points) to 29 s (144 atoms, 2×2×2 k-mesh) on 16 vCPUs (AMD EPYC), summing to 11 min.", "r²SCAN DFPT permittivity and Born charges with their ground state (36 atoms, 32 k-points, further k-points of its own for the field's response): 13 s on 16 vCPUs (AMD EPYC).", "phono3py and FourPhonon, phonon Boltzmann transport with three-phonon scattering and randomly sampled four-phonon processes, after a fit of force constants to given forces (36 atoms, 126 three-phonon q-points): 5.0 min on 16 vCPUs (AMD EPYC).", "Together these used 4.2 vCPU-hours."]}}